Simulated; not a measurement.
{"formula": "Na2Se", "space_group": "Fm-3m", "property": "relaxed structure and ground state", "method": {"name": "BLYP", "program": "dft", "in_general": "The crystal is relaxed with density functional theory in a plane-wave PAW code, using BLYP, a GGA functional, with spin. DFT starts from a learned potential's guess (PET-MAD or PET-OMat) where that lies near the starting structure, and from the starting structure too where the guess goes far. A few collinear magnetic orders are tried wherever a moment survives, and the relaxation keeps the starting symmetry unless such an order lowers it. All this is at 0 K, for perfectly ordered crystals, without zero-point energy, spin–orbit coupling, a Hubbard U or long-range dispersion forces."}, "structure": {"cell": {"a": 6.914}, "sites": [["Na", "8c", 0.25, 0.25, 0.25], ["Se", "4a", 0, 0, 0]], "relaxed_in": "BLYP", "starting_structure": "a measured one from the Crystallography Open Database", "before_relaxation": {"space_group": "Fm-3m", "cell": {"a": 6.809}, "sites": [["Na", "8c", 0.25, 0.25, 0.25], ["Se", "4a", 0, 0, 0]]}}, "values": {"volume_Å3_per_atom": 27.54, "density_g_per_cm3": 2.51, "formation_energy_eV_per_atom": -1.202, "band_gap_eV": 2.03, "least_direct_gap_eV": 2.03, "magnetic_order": "none"}, "measured": ["Measured at an unlisted temperature: a = 6.809 Å (Zintl et al., Zeitschrift für Elektrochemie und angewandte physikalische Chemie 40, 588, 1934; COD 1011378). Cells that old were often given in kX units, and so may be 0.2% too short. The relaxed volume is 4.7% larger."], "notes_on_the_results": {"notes": ["Relaxed Na₂Se: space group Fm-3m, 3 atoms in the primitive cell, 27.54 Å³ per atom, 2.51 g/cm³", "Neighbours: Na has 4 Se at 2.99 Å [NaSe₄ tetrahedron]. Se has 8 Na at 2.99 Å [SeNa₈ cube]. The shortest Na–Na distance is 3.46 Å.", "Formation energy: −1.202 eV per atom, from bcc Na (space group Im-3m) and trigonal Se (space group P3_121).", "Magnetism: no moments survive from a start with parallel spins.", "Band gap (BLYP): 2.03 eV, direct, at Γ."]}, "run_times": {"this_calculation": ["BLYP single point, 2 runs (3 atoms): 2 s (5×5×5 k-mesh, spin-polarised) and 2 s (8×8×8 k-mesh) on 4 vCPUs (Intel Xeon).", "BLYP relaxation (3 atoms, 5×5×5 k-mesh, 5 steps): 5 s on 4 vCPUs (Intel Xeon).", "BLYP single point with band energies, 2 runs (3 atoms, 5×5×5 k-mesh): 2 s (bands at 47 k-points) and 2 s (bands at 9 k-points) on 4 vCPUs (Intel Xeon).", "Together these used 52 vCPU-seconds."]}}